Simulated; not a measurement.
{"formula": "C9H16O", "space_group": "P3_1", "property": "relaxed structure and formation energy", "method": {"name": "r²SCAN+rVV10", "program": "dft", "known_error": "On molecular and organic crystals with hydrogen in our tests, none with a Hubbard U, it put 14 formation energies 0.1 eV per atom below their measured enthalpies, and made volumes 5% too small, on average. Its competing phases and elements may have used any of our builds. Put on one zero, their energies agreed within 0.13 meV per atom in nine of ten, but about one magnetic run in fifty ended in another state."}, "notes": ["The hull is built from a list of measured and predicted phases of these elements, in the same method. Most of those were relaxed by a learned potential and then loosely by DFT, which in a few left the potential's cell as it was.", "The formation energy leaves out zero-point energy, which matters with so much hydrogen.", "The cohesive energy is relative to free atoms, and not to free molecules.", "An organic compound can lie far above the hull and still keep, since its bonds change only over high barriers.", "The groups are judged by their atoms' distances, and leave out bonds to metals.", "A label such as C1 counts that element's sites, in the structure's order.", "The formation energy is relative to graphite, H₂ molecules and O₂ molecules.", "Our list of phases has no other structure of this formula, so none was compared.", "In a crystal of molecules, the gap in r²SCAN+rVV10 was typically 35 to 45% narrower than by G₀W₀ in our tests."], "values": {"formation_energy_eV_per_atom": -0.181, "energy_above_hull_meV_per_atom": 115, "cohesive_energy_eV_per_atom": 4.4, "band_gap_eV": 6.0, "gap_is_direct": false, "least_direct_gap_eV": 6.01, "density_g_per_cm3": 1.21, "volume_Å3_per_atom": 7.43, "magnetic_order": "none", "covalent_groups_of_non_metals_per_formula_unit": {"C9H16O": 1}, "dimensions_of_bonding": 0, "is_polar": true, "nearest_neighbours_Å": {"H–O": 0.98, "C–H": 1.09, "C–C": 1.52}, "neighbours": {"C1, C2 and C4": "2 H at 1.09 Å (105 to 109° apart) and 2 C at 1.52 to 1.55 Å (C–C–C 86 to 115°)", "C3 and C8": "1 H at 1.09 Å and 3 C at 1.52 to 1.56 Å", "C5 and C6": "3 H at 1.09 to 1.10 Å and 1 C at 1.52 to 1.53 Å", "C7": "4 C (1 at 1.52, 1 at 1.53 and 2 at 1.56 Å)", "C9": "1 H at 1.10 Å, 1 O at 1.43 Å and 2 C at 1.52 and 1.54 Å", "H1, H2, H3, H4, H5, H6, H7, H8, H9, H10, H11, H12, H13, H14 and H15": "1 C at 1.09 to 1.10 Å", "H16": "1 O at 0.98 Å, facing 1 O at 1.74 Å (O–H···O 175°)", "O": "1 H at 0.98 Å and 1 C at 1.43 Å"}, "lowest_mixture_of_other_formulas": [{"formula": "CH4", "space_group": "I-43m", "share_of_atoms": 0.673, "formation_energy_eV_per_atom": -0.258, "structure_is_from": "the Materials Project"}, {"formula": "C", "share_of_atoms": 0.211}, {"formula": "H2O", "space_group": "R-3", "share_of_atoms": 0.115, "formation_energy_eV_per_atom": -1.067, "structure_is_from": "the Materials Project"}], "energy_above_that_mixture_meV_per_atom": 115}, "structure": {"cell": {"a": 10.27, "c": 6.343}, "sites": [["C", "3a", 0.0214, 0.4621, -0.0135], ["C", "3a", 0.1204, 0.4801, 0.4175], ["C", "3a", 0.1222, 0.36, 0.2725], ["C", "3a", 0.1384, 0.4149, 0.0457], ["C", "3a", 0.2309, 0.0594, 0.2072], ["C", "3a", 0.2881, 0.1508, 0.8411], ["C", "3a", 0.2984, 0.0456, 0], ["C", "3a", 0.4509, 0.0506, 0.04], ["C", "3a", 0.529, 0.4591, 0.5067], ["H", "3a", 0.0223, 0.2439, 0.658], ["H", "3a", 0.0765, 0.5697, 0.9039], ["H", "3a", 0.1287, 0.3272, 0.9381], ["H", "3a", 0.118, 0.0422, 0.181], ["H", "3a", 0.1199, 0.7988, 0.9752], ["H", "3a", 0.1472, 0.4722, 0.5815], ["H", "3a", 0.187, 0.597, 0.3654], ["H", "3a", 0.1702, 0.1196, 0.8186], ["H", "3a", 0.2523, 0.5101, 0.0252], ["H", "3a", 0.3007, 0.1717, 0.2741], ["H", "3a", 0.3346, 0.1503, 0.6874], ["H", "3a", 0.3475, 0.2665, 0.9002], ["H", "3a", 0.4102, 0.3806, 0.5436], ["H", "3a", 0.4413, 0.0594, 0.541], ["H", "3a", 0.5234, 0.1259, 0.1643], ["H", "3a", 0.6018, 0.3164, 0.5649], ["O", "3a", 0.5965, 0.3726, 0.4426]], "relaxed_in": "r²SCAN+rVV10", "before_relaxation": {"source": "a measured one from the Crystallography Open Database", "space_group": "P3_1", "cell": {"a": 10.515, "c": 6.565}, "sites": [["C", "3a", 0.018, 0.4576, 0], ["C", "3a", 0.1194, 0.4798, 0.415], ["C", "3a", 0.1212, 0.3609, 0.2747], ["C", "3a", 0.1329, 0.4108, 0.0549], ["C", "3a", 0.2289, 0.0522, 0.2093], ["C", "3a", 0.2862, 0.1462, 0.8572], ["C", "3a", 0.2984, 0.0429, 0.0079], ["C", "3a", 0.4474, 0.0484, 0.0421], ["C", "3a", 0.5354, 0.4635, 0.5154], ["H", "3a", 0.02, 0.2449, 0.636], ["H", "3a", 0.0689, 0.5536, 0.9361], ["H", "3a", 0.1191, 0.3314, 0.9655], ["H", "3a", 0.1313, 0.0341, 0.184], ["H", "3a", 0.1383, 0.8094, 0.9813], ["H", "3a", 0.1462, 0.4765, 0.5555], ["H", "3a", 0.1723, 0.5787, 0.3607], ["H", "3a", 0.1846, 0.1159, 0.8363], ["H", "3a", 0.2307, 0.493, 0.0313], ["H", "3a", 0.2872, 0.1484, 0.2671], ["H", "3a", 0.3297, 0.1435, 0.7299], ["H", "3a", 0.3366, 0.2444, 0.9104], ["H", "3a", 0.4319, 0.3926, 0.5422], ["H", "3a", 0.4387, 0.0497, 0.5672], ["H", "3a", 0.5042, 0.1078, 0.1588], ["H", "3a", 0.613, 0.3368, 0.551], ["O", "3a", 0.6071, 0.3821, 0.4532]]}}, "measured": ["Measured at 130 K: a = 10.515 Å and c = 6.565 Å (Journal of Organic Chemistry, 2013; COD 4027840). The relaxed volume is 7.8% smaller. In the measured cell, the relaxed fractional coordinates put every atom but H within 0.11 Å of its measured place, and every H within 0.25 Å. A measured place of H is often rough, above all where it was found with X-rays, which hardly see H and put it too near the atom that it is bonded to."], "notes_on_the_results": {"notes": ["DFT reaches this structure both by itself and after a learned potential has taken the relaxation's first steps. No distortion of lower symmetry was looked for, except any that an order of spins or orbitals brings, so the crystal may be unstable against one.", "Its volume ends 8% smaller than in the measured structure from which it began. The calculation leaves out thermal and zero-point expansion.", "The strongest bonds, judged by their lengths, form separate C₉H₁₆O groups, and the shortest contact between those is H–O at 1.74 Å. Between atoms other than H it is O–O at 2.72 Å.", "No moments survive from a start with parallel spins.", "The band gap is indirect, from a point near k = (0.32, 0.33, 0.2) to M. At their nearest, the two edges' k-points lie 0.28 Å⁻¹ apart. The least direct gap lies at M. Here k is in the reciprocal axes of the conventional cell."]}, "run_times": {"relaxation_and_ground_state": ["The learned potential PET-MAD, first guess at the structure, which DFT may not use (78 atoms): 46 s on 4 vCPUs (AMD EPYC).", "r²SCAN+rVV10 single point, 2 runs (78 atoms, 18 k-points, spin-polarised): 13 to 15 s each on 16 vCPUs (AMD EPYC).", "r²SCAN+rVV10 relaxation, 4 runs (78 atoms): from 11 s (12 k-points, 3 steps) to 32 s (18 k-points, 12 steps) on 16 vCPUs (AMD EPYC), summing to 92 s.", "r²SCAN+rVV10 single point with band energies, 3 runs (78 atoms, 24 k-points): from 22 s (bands at 33 k-points) to 26 s (bands at 31 k-points) on 16 vCPUs (AMD EPYC), summing to 70 s.", "Together these used 54 vCPU-minutes."]}}